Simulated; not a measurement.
{"formula": "Mg3Rh4Sn4", "space_group": "Immm", "property": "Mössbauer parameters", "of": {"nucleus": "119Sn"}, "method": {"name": "r²SCAN", "program": "dft", "known_error": "In our tests its isomer shifts missed 27 measured ones by 0.12 mm/s on average, and its splittings were typically a quarter off, and too large for tin(II)."}, "notes": ["The parameters are for atoms at rest. Velocities are for the γ ray of 23.87 keV. The splitting has the sign of eQVzz, for the excited level's tabulated quadrupole moment Q of −132 mb (Stone, IAEA, INDC(NDS)-0833, 2021).", "The isomer shift is against CaSnO₃ or SnO₂, from the density at the nucleus by a straight line that is fitted to the measured shifts of 27 sites. How well it ranks similar crystals hasn't been tested.", "Spin–orbit coupling is left out, which can move the gradients at and beside Sn. In our tests it moved some heavy elements' by next to nothing, and Bi's in Bi₂Se₃ by over half."], "structure": {"cell": {"a": 3.143, "b": 8.311, "c": 15.482}, "sites": [["Mg", "2a", 0, 0, 0], ["Mg", "4j", 0.5, 0, 0.4066], ["Rh", "4h", 0, 0.2201, 0.5], ["Rh", "4i", 0, 0, 0.2529], ["Sn", "8l", 0, 0.2979, 0.3371]], "relaxed_in": "r²SCAN", "starting_structure": "a calculated one from the Alexandria database"}, "values": {"sites": {"Sn": {"isomer_shift_mm_per_s": 1.87, "quadrupole_splitting_mm_per_s": 1.63, "Vzz_1e21_V_per_m2": -19.1, "asymmetry": 0.45, "Vzz_axis": "at 28° to its shortest bond (to Rh)"}}}, "ground_state": {"method": "r²SCAN", "program": "dft", "energy_above_hull_meV_per_atom": 114, "magnetic_order": "none"}, "notes_on_the_results": {"notes": ["By Löwdin's projections, Sn's valence shell holds 1.45 s and 2.81 p electrons, of which the p orbital along the axis of Vzz holds 1.07 electrons, and the two across it 0.87 each on average. These counts move charge from anions to cations, so they compare only between sites with like neighbours, and to about 0.03 electron. In our tests such counts followed large changes of a gradient, but not always those of about 10%. In a few test crystals an s electron was worth about +3.6 mm/s of shift, and a p electron −0.4."]}, "run_times": {"this_property": ["r²SCAN single point with electric field gradients (11 atoms, 900 k-points): 13 s on 16 vCPUs (Intel Xeon).", "r²SCAN single point with electric field gradients (11 atoms, 480 k-points): 29 s on 4 vCPUs (Intel Xeon).", "r²SCAN single point (11 atoms, 480 k-points): 38 s on 4 vCPUs (Intel Xeon).", "Together these used 7.9 vCPU-minutes."]}}